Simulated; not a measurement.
{"formula": "Hf2Sb2S7", "space_group": "Imm2", "property": "band gap", "method": {"name": "HSE06, without phonons or spin–orbit coupling, but for the values that name the coupling", "program": "dft", "known_error": "In our tests on 150 semiconductors to which it gave 1 to 4 eV, HSE06 missed the measured gap by 0.3 eV on average, and was up to about 1 eV too narrow in ionic ones."}, "notes": ["HSE06's band edges were sought on its k-mesh, at points where the ground state's bands lie at or near their edges, and where its own levels pointed to a narrower gap. So a place that symmetry doesn't fix is usually taken from those bands, and is only rough.", "The change that spin–orbit coupling makes to the gap is from HSE06 made self-consistent with it.", "Coordinates of k are in the reciprocal axes of the conventional cell."], "caution": "The crystal's structure or ground state is in some doubt; see the notes after the results.", "structure": {"cell": {"a": 3.657, "b": 13.549, "c": 11.287}, "sites": [["Hf", "2a", 0, 0, 0], ["Hf", "2b", 0, 0.5, 0.2073], ["Sb", "4d", 0, 0.2152, 0.4946], ["S", "2a", 0, 0, 0.5453], ["S", "4d", 0, 0.1114, 0.8259], ["S", "4d", 0, 0.3078, 0.1411], ["S", "4d", 0, 0.3897, 0.5859]], "relaxed_in": "r²SCAN+rVV10", "starting_structure": "a calculated one from the Alexandria database"}, "values": {"band_gap_eV": 1.74, "gap_type": "indirect, but nearly direct", "valence_top_at": "zone-boundary point k = (0, 1, 0)", "conduction_bottom_at": "near k = (0, 0, 0.36)", "least_direct_gap_eV": 1.77, "least_direct_gap_at": "near k = (0, 0, 0.55)", "band_gap_with_spin_orbit_eV": 1.74, "least_direct_gap_with_spin_orbit_eV": 1.77}, "ground_state": {"method": "r²SCAN+rVV10", "program": "dft", "energy_above_hull_meV_per_atom": 116, "band_gap_eV": 1.25, "band_gap_with_spin_orbit_eV": 1.25, "magnetic_order": "none"}, "notes_on_the_results": {"notes": ["The remaining notes are on the crystal's structure and ground state.", "The crystal's relaxation moved far from the starting structure."]}, "run_times": {"this_property": ["HSE06 single point with band energies, 2 runs (11 atoms): 21 s (20 k-points, bands at 3 k-points) and 42 s (81 k-points, bands at 9 k-points) on 16 vCPUs (AMD EPYC).", "HSE06+SOC single point with band energies (11 atoms, 20 k-points, bands at 3 k-points): 2.5 min on 16 vCPUs (AMD EPYC).", "Together these used 56 vCPU-minutes."]}}